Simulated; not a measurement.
{"fragment": "MoCpN(CO)", "formula": "MoC6H5NO", "covered_by": "O*, 12 in the cell, or 10.7 a nm²", "abbreviations": {"Cp": "cyclopentadienyl, C5H5"}, "face": "Mo(110)", "about": "Part of a network of reactions for the thermal atomic layer deposition of Mo on itself. The slab was cut from the crystal at rev-vdW-DF2's lattice (a = 3.149 Å), and is 6.7 Å thick, with its lowest 50% of atoms held. In rev-vdW-DF2's tests of this slab with Cl, CO and an adatom, a finer k-mesh than the energies' moved an energy of adsorption by up to 0.03 eV (1.5%), a wider cell (where the site was the same) by 0.02 eV (0.8%), and more held layers by 0.02 eV (0.9%), where the percentages are of those energies' mean size. ", "method": "Plane-wave PAW DFT in our DFT code. rev-vdW-DF2 made the structures and vibrations, from starts that learned potentials proposed, and r²SCAN+rVV10, optB88-vdW and RPBE are single points on those structures. optB88-vdW is close kin to rev-vdW-DF2, so their agreement shows little. RPBE has no dispersion, so it binds large fragments too weakly, to the slab and to each other. A star marks what is adsorbed. Energies are electronic, with no zero-point energy unless they say so. PET-MAD ran with D3 dispersion. The slab is Mo64, with its lowest 32 atoms held, in a cell of 1.12 nm² by 25 Å, with a dipole correction. Its k-mesh is 2×2 shifted for structures and 3×3 for energies, which are extrapolated from a Gaussian smearing of 0.2 eV. Each energy had a search for lower electronic states. rev-vdW-DF2's also tested for a magnet, and the other methods have spin only where it found one. In a bond or a structure the slab's atoms are marked (s) and the layer's (l), and z is from the slab's highest atom under the layer alone. Atoms count as bonded within 1.22 times the sum of their covalent radii plus 0.1 Å, and hollows of different stacking aren't told apart. Wavenumbers are with the slab held still, so by the reduced mass the stretch of a bond to one of its atoms is too low, by up to about half where that atom is much the lighter. The layer is held still too, so the stretch of a heavy atom's bond to one of its light atoms can be several times too low. The layer's copies are spectators, and whatever the equation names is added to them. Every structure has that same count, which stay whole on the slab but are arranged anew, and its energy is taken against the layer alone, as its own search arranged it, which needn't be the lowest way. What is added can squeeze the spectators into the rest of a small cell, which can cost more than on a wide face at this coverage. Only a metal atom that is added, bare or in a complex, may bond to spectators, and not if one of its ligands is their like. Any other bond to one counts as another species, and so as another step. Whether such a layer would form, or last at a process's temperature, isn't tested here.", "the_layer_alone_in_rev-vdW-DF2": {"copies_by_their_bonds": {"O to 3 Mo": 11, "O to 4 Mo": 1}}, "known_errors": ["Against 9 binding energies of H, O and small molecules on Ru, Rh and Ir, derived from measurements, the mean absolute error was 0.33 eV (29% of the mean size) in rev-vdW-DF2, 0.49 (43%) in r²SCAN+rVV10, 0.33 (29%) in optB88-vdW and 0.29 (25%) in RPBE. In rev-vdW-DF2, all of them were too strong. RPBE's error is mostly that of NH₃ and two alkanes, which it binds too weakly or not at all. In rev-vdW-DF2, 7 differences between them of over 0.2 eV (0.61 on average) were 25% off, and 100% had the right sign. So rev-vdW-DF2 missed our pass mark (0.2 eV and 25%, with differences under 50% off and 85% right in sign). Trends between faces are barely tested. No measured case had a halogen, a precursor or a large ligand, or was on Mo or a compound.", "In all 26 whole reactions that were checked against tabulated enthalpies (of metal halides, carbonyls and RuO₄), all four methods put the way from the gaseous precursor to the film too far uphill, by a mean 1.6 to 1.9 eV a molecule (47% to 57% of the mean size). Their spread doesn't show this error, and how it's shared among the steps is unknown.", "That check is of clean faces. Among spectators only two values were checked, water's binding among O on Ru and CO's barrier to burning among O on Rh (with 0.44 of a layer, against the measured 0.5), and the mean absolute error was 0.18 eV (20% of the mean size) in rev-vdW-DF2, 0.33 (37%) in r²SCAN+rVV10, 0.18 (21%) in optB88-vdW and 0.27 (30%) in RPBE. These are too few for a pass.", "A lower arrangement may exist. A fragment that is no step's reactant has seldom had such a start.", "Of 161 random states and tops on covered faces, a search twice as long from another seed found one lower by over 0.1 eV for 29 (18%), by 1.12 eV at most, and only a higher one for 25. It found one for 1 of the 2 that had none.", "In 14 random cases with no spin in the narrower cells, VASP's r²SCAN+rVV10 gave the saddles' heights over their two ends within 0.008 eV of this program's on average (1.0% of their mean size), and 0.04 eV at worst."], "search": "The learned potential PET-MAD relaxed 72 starts, and then 48 changes to the lowest. Another learned potential relaxed the lowest again. DFT relaxed 5 of the proposed structures.", "reaction": "Mo(solid) + 6 CH4(g) + H2O(g) + NH3(g) → MoCpN(CO)* + 12 H2(g)", "its_energy_eV": {"covered": {"rev-vdW-DF2": 4.77, "r²SCAN+rVV10": 5.56, "optB88-vdW": 4.7, "RPBE": 7.33, "range": "2.63 eV, 47% of their mean size (0.86 eV without RPBE)", "signs": "agree"}, "clean": {"rev-vdW-DF2": 3.42, "r²SCAN+rVV10": 4.11, "optB88-vdW": 3.31, "RPBE": 5.74}}, "rise_from_the_clean_face_eV": {"rev-vdW-DF2": 1.35, "r²SCAN+rVV10": 1.45, "optB88-vdW": 1.39, "RPBE": 1.59, "range": "0.24 eV, 17% of their mean size (0.10 eV without RPBE)", "signs": "agree"}, "in_rev-vdW-DF2": {"bonded": "Mo to 3 Mo; C to 4 Mo; O to 2 Mo; N to 3 Mo; Mo to a spectator's O", "bonded_on_the_clean_face": "Mo to 4 Mo; C to 3 Mo; O to 2 Mo; N to 3 Mo", "bonds_to_the_slab_Å": {"Mo1–Mo(s)": [2.77, 2.83, 2.96], "C12–Mo(s)": [2.23, 2.35, 2.42, 2.67], "O13–Mo(s)": [2.18, 2.25], "N14–Mo(s)": [1.96, 2.1, 2.19]}, "own_bonds_Å": {"Mo1–C2": 2.36, "Mo1–C4": 2.36, "C2–C4": 1.43, "Mo1–C6": 2.34, "C4–C6": 1.43, "Mo1–C8": 2.33, "C6–C8": 1.42, "Mo1–C10": 2.35, "C2–C10": 1.42, "C8–C10": 1.43, "Mo1–C12": 1.99, "C12–O13": 1.32, "Mo1–N14": 1.91}, "bader_charge_e": -0.93, "bader_charges_e": {"Mo1": 1.62, "C2": -0.12, "C4": -0.12, "C6": -0.12, "C8": -0.12, "C10": -0.13, "C12": -0.12, "O13": -1.09, "N14": -1.21}, "work_function_eV": {"the_layer_alone": 5.94, "with_it": 4.57}, "wavenumbers_cm-1": "36 43 59 140 168 206 262 313 320 329 367 380 424 456 475 532 591 596 795 814 820 824 828 850 909 922 999 1003 1052 1053 1107 1198 1249 1343 1346 1412 1417 3132 3134 3144 3147 3154", "to_the_nearest_spectators_Å": ["Mo1–O(l) 2.00", "N14–O(l) 2.70", "N14–O(l) 2.82"], "structure_Å": "Mo1 0.00 0.00 2.19; C2 -0.21 -0.99 4.32; H3 -0.43 -2.05 4.38; C4 -1.19 0.05 4.22; H5 -2.27 -0.08 4.21; C6 -0.49 1.29 4.08; H7 -0.94 2.27 3.93; C8 0.91 1.01 4.08; H9 1.71 1.74 3.97; C10 1.08 -0.40 4.24; H11 2.03 -0.93 4.25; C12 1.72 0.50 1.32; O13 3.01 0.66 1.59; N14 -1.29 0.99 1.18; Mo(s) 0.98 -0.90 -0.24; Mo(s) 0.25 1.78 0.00; Mo(s) -1.75 -0.75 -0.08; Mo(s) 3.64 -0.62 -0.15; Mo(s) 2.95 1.98 -0.15; Mo(s) -2.58 1.87 0.00; O(l) -0.42 -1.70 1.22; O(l) -2.22 3.52 1.13; O(l) -4.10 1.01 1.11"}, "run_times": ["a search for a fragment's layers with the learned potential PET-MAD (89 atoms): 1,288 s on 16 vCPUs (AMD EPYC).", "anneals by molecular dynamics, and relaxations with a learned potential, and not DFT (76 atoms): 125 s on one shared H100.", "relaxations with a learned potential, and not DFT, 2 runs (76 to 90 atoms): 1 to 2 s each on one shared H100.", "rev-vdW-DF2 relaxation of a slab in our DFT code, 10 runs (76 to 90 atoms): 40 to 984 s each on 16 vCPUs (AMD EPYC, Intel Xeon).", "rev-vdW-DF2 single point on a slab in our DFT code, with a search for lower electronic states, 4 runs (76 to 90 atoms): 20 to 484 s each on 16 vCPUs (AMD EPYC).", "a search for a fragment's poses with the learned potential PET-MAD (78 atoms): 654 s on 16 vCPUs (AMD EPYC).", "a search for a fragment's poses among spectators with the learned potential PET-MAD (90 atoms): 404 s on 16 vCPUs (Intel Xeon).", "r²SCAN+rVV10 single point on a slab in our DFT code, with a search for lower electronic states, 2 runs (76 to 90 atoms): 150 to 1,084 s each on 16 vCPUs (AMD EPYC, Intel Xeon).", "optB88-vdW single point on a slab in our DFT code, with a search for lower electronic states, 2 runs (76 to 90 atoms): 68 to 92 s each on 16 vCPUs (AMD EPYC).", "RPBE single point on a slab in our DFT code, with a search for lower electronic states, 2 runs (76 to 90 atoms): 35 to 75 s each on 16 vCPUs (AMD EPYC, Intel Xeon).", "rev-vdW-DF2 force constants of an adsorbate by finite differences in our DFT code, 3 runs (90 atoms): 402 to 829 s each on 16 vCPUs (AMD EPYC, Intel Xeon)."]}